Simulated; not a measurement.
{"property": "hyperfine couplings of a paramagnetic defect, as ESR and ENDOR would see them", "host": "monoclinic HfO₂", "formula": "HfO2", "defect": "Sn on a site of Hf next to an interstitial N", "symbol": "Sn_Hf–N_i", "charge": 2, "spin_S": "1/2", "method": "Every coupling is calculated by DFT, and not measured, in the plane-wave PAW program VASP 6.6.1 (a patched build), with the tensors as in Szász, Hornos, Marsman and Gali (Phys. Rev. B 88, 075202). Each is under its method's name: the screened hybrid HSE06; DD-PBE0, an unscreened hybrid with a share of 1/ε∞ = 0.22 of exact exchange (with ε∞ from r²SCAN in our DFT code); the meta-GGA r²SCAN; or the GGA PBEsol. With less exact exchange a trapped carrier tends to spread further. The cell has 144 sites, on r²SCAN's lattice from our DFT code, with the Γ point alone, a cutoff of 400 eV and the PAW files Hf_sv, N, O and Sn_d_GW. The starting structure and the spin came from an earlier search over sites, shapes and spins, in r²SCAN and HSE06 in our DFT code. HSE06 relaxed it at that spin, aiming at forces under 0.05 eV/Å. Each method was then made self-consistent at that one structure and spin, from HSE06's orbitals. The contact term includes VASP's perturbative term for the core's polarisation at N and O, which VASP finds with a GGA's potential in every method. It leaves out the frozen core's polarisation at Hf and Sn. No quadrupole coupling is given for Hf, as the field gradient there depends too much on the PAW file or on spin–orbit coupling. The calculation is scalar-relativistic, with no spin–orbit coupling, and so has no g shift and no orbital term. It has no vibrations either. Nuclear spins, moments and abundances are from EasySpin's table, after Stone (IAEA INDC(NDS)-0658 and 0650).", "lab_check": "For nuclei other than transition-metal guests' own, the method passed its check against 73 measured couplings of 45 centres: HSE06's median error in a coupling's size was 7%, with 65 within 30%. DD-PBE0's was 7%, r²SCAN's 10% and PBEsol's 19%. HSE06's median error in 16 measured quadrupole couplings' sizes was 8%, and 58 of 71 centres had the point group of their source's model. Signs weren't checked, and many of the measured values were read from abstracts or from others' tables. Another 8 measured centres have no finished calculation.", "known_error": "In tests in HSE06 on a few centres, the largest coupling of the atom with the most spin changed by up to 7% in a cell twice as large (5 centres, in SiC, AlN, Si₃N₄ and HfO₂), by up to 3% with a higher cutoff and finer grids (9 centres), and by under 1% when relaxed further (10). In the first two of those tests, weaker couplings changed by up to 11% and 6%. All of those were at the Γ point. For five more centres in smaller cells of InGaZnO₄, In₂O₃ and ZnO, three of them at a mean-value point, the higher cutoff and finer grids changed none by over 4%. In narrower gaps the spin reaches further, and the errors are larger: for Se⁺ in Si, in PBEsol, 512 sites on a mesh changed the nearest Si's coupling by about 20%, and a weaker one by over a factor of two. Each PAW file was tested on a few small radicals or free ions, against all-electron X2C in PySCF in the same functional, with the coupling's operator by our own code. Each isotope below has VASP's error in a for the worst test with s-like spin, and for the worst with pure p or d spin, whose a comes from polarisation alone, where there was such a test. Those errors are percentages of the all-electron HSE06 value, and a positive one lies on the side away from zero. With p or d spin, much of r²SCAN's and PBEsol's difference from HSE06 in a is this error in the core's treatment, so b and the atoms' spins compare the functionals more fairly. The field gradients weren't tested in that way. Quadrupole couplings of B, Zn, Ga, Ge and In may be somewhat off. Searching 61 defects again, with three times the random moves, found a lower state at 7 of their 183 stable charges (4%).", "definitions": "Couplings are for H = S·A·I, with the state's whole spin S, and include the sign of the isotope's magnetic moment. The isotropic part a is the contact term. The axial part b is half of the dipolar principal value of largest size, so an axial tensor has a + 2b along its axis and a − b across it. At g = 2, 28.0 MHz splits a line by 1 mT. Vzz is the electric field gradient's principal value of largest size, and η is |Vxx − Vyy|/|Vzz|. In the methods other than HSE06, b and Vzz are from the principal values whose axes lie nearest to HSE06's. An atom's spin is the net spin, in electrons, of all the space that is nearer to it than to any other atom, so a vacancy's is shared among its neighbours. The parts by angular momentum are those within its PAW sphere, which misses much of a diffuse orbital and can take in some of a neighbour's. Places are in Å from the defect's middle. They and the axes are in the Cartesian frame of the primitive cell below. A small v is a vacancy.", "structure_in_HSE06": {"in_words": "One N lies between the sites, with 2 O at 1.34 to 1.37 Å and 4 Hf at 2.38 to 2.94 Å. One Sn lies on a 7-fold site of Hf, with 7 O at 2.03 to 2.51 Å. Those two atoms are 3.30 Å apart.", "atoms_as_element_x_y_z_spin": ["N 0.21 0.16 1.63 0.67", "Sn -0.21 -0.16 -1.63 0.00", "O 0.57 -0.73 0.68 0.15", "O 0.85 1.33 1.37 0.10", "O 0.93 -1.72 -2.21 0.00", "O -0.87 1.21 -2.99 0.00", "O 1.53 0.83 -1.19 0.00", "O -1.59 -1.35 -0.59 0.01", "O -1.28 1.31 -0.38 0.00", "O -1.37 -1.30 -3.24 0.00", "Hf -1.03 -0.23 3.62 -0.01", "O -1.82 1.30 2.26 0.02", "O 0.02 -1.91 3.03 0.01", "O 0.64 0.91 3.99 0.01", "Hf 2.56 0.15 0.53 0.00", "O -2.21 -1.28 1.99 0.00", "Hf -0.72 -2.54 1.12 0.00", "Hf -0.79 2.85 1.03 0.01"]}, "spin_on_all_atoms_by_element": {"HSE06": {"Hf": 0.01, "N": 0.67, "O": 0.32, "Sn": 0.0}, "DD-PBE0": {"Hf": 0.01, "N": 0.66, "O": 0.33, "Sn": 0.0}, "r²SCAN": {"Hf": 0.01, "N": 0.65, "O": 0.33, "Sn": 0.01}, "PBEsol": {"Hf": 0.02, "N": 0.6, "O": 0.38, "Sn": 0.01}}, "isotopes": {"¹⁴N": {"I": "1", "γ/2π_MHz/T": 3.078, "Q_barn": 0.02044, "natural_abundance_percent": 99.632, "tests_on_radicals": {"with s-like spin": {"all_electron_a_in_HSE06_MHz": 127, "VASP's_error_percent": {"HSE06": 2, "r²SCAN": 13, "PBEsol": 5}}, "with pure p spin": {"all_electron_a_in_HSE06_MHz": 26.2, "VASP's_error_percent": {"HSE06": 6, "r²SCAN": 67, "PBEsol": 22}}, "VASP's_error_in_b_in_HSE06_percent": 3}}, "¹¹⁹Sn": {"I": "1/2", "γ/2π_MHz/T": -15.966, "natural_abundance_percent": 8.59, "tests_on_radicals": {"with s-like spin": {"all_electron_a_in_HSE06_MHz": -4108, "VASP's_error_percent": {"HSE06": -2, "r²SCAN": -3, "PBEsol": 4}}, "with pure p spin": {"all_electron_a_in_HSE06_MHz": -1134, "VASP's_error_percent": {"HSE06": -9, "r²SCAN": -22, "PBEsol": 8}}, "VASP's_error_in_b_in_HSE06_percent": 0}}, "¹⁷O": {"I": "5/2", "γ/2π_MHz/T": -5.774, "Q_barn": -0.0256, "natural_abundance_percent": 0.038, "tests_on_radicals": {"with s-like spin": {"all_electron_a_in_HSE06_MHz": -275, "VASP's_error_percent": {"HSE06": 3, "r²SCAN": 15, "PBEsol": 6}}, "with pure p spin": {"all_electron_a_in_HSE06_MHz": -58.8, "VASP's_error_percent": {"HSE06": 5, "r²SCAN": 69, "PBEsol": 19}}, "VASP's_error_in_b_in_HSE06_percent": 2}}, "¹⁷⁷Hf": {"I": "7/2", "γ/2π_MHz/T": 1.728, "Q_barn": 3.37, "natural_abundance_percent": 18.6, "tests_on_radicals": {"with pure d spin": "none", "with s-like spin": {"all_electron_a_in_HSE06_MHz": 511, "VASP's_error_percent": {"HSE06": 10, "r²SCAN": 10, "PBEsol": 12}}, "VASP's_error_in_b_in_HSE06_percent": -7}}}, "about_the_shells": "No symmetry was imposed on the runs. The approximate point group has those of the crystal's operations that keep the nearby atoms within 0.07 Å (0.2 Å in a flexible network, if its bonds match), and the main spins and their couplings within 15%, in HSE06 or on a mesh if one was run. Spins and tensors are averaged over it, since the supercell and its k-point often have less symmetry than the defect. Where they split like nuclei by more than that, the group found is too low. A shell is the nuclei of one element that lie about as far from the defect's middle and whose principal values match within about 5% of the largest, by symmetry or by chance. Its values are their mean, and its place, neighbours and axis are those of one of them. Only the defect's own atoms, those with the most spin and the most strongly coupled are given, and none that lies nearly as close to the defect's image in the next cell. The values are for one frozen structure, whose spin can be gathered on fewer atoms than ESR finds. A real centre that hops or tunnels between like distortions shows their average, and one on another of the host's sites may differ.", "approximate_point_group": "C1", "shells": [{"nucleus": "¹⁴N", "count": 1, "role": "the defect's own and the one with the most spin in HSE06", "place_Å": "0.21 0.16 1.63", "neighbours": "2 O at 1.34 to 1.37 Å and 4 Hf at 2.38 to 2.94 Å", "spin_on_each_atom": {"HSE06": 0.669, "DD-PBE0": 0.662, "r²SCAN": 0.652, "PBEsol": 0.596}, "spin_in_its_sphere_in_HSE06": {"s": 0.024, "p": 0.497}, "isotropic_a_MHz": {"HSE06": 44.4, "DD-PBE0": 42.0, "r²SCAN": 61.2, "PBEsol": 25.7}, "core's_part_of_a_in_HSE06_MHz": -41.8, "axial_b_MHz": {"HSE06": 42.3, "DD-PBE0": 42.0, "r²SCAN": 42.4, "PBEsol": 37.1}, "principal_values_in_HSE06_MHz": [129, 3.0, 1.22], "axis_of_b_in_HSE06": "0.78 -0.30 0.55", "quadrupole_coupling_eQVzz/h_MHz": {"HSE06": 5.16, "DD-PBE0": 5.16, "r²SCAN": 5.18, "PBEsol": 5.04}, "η_in_HSE06": 0.4}, {"nucleus": "¹¹⁹Sn", "count": 1, "role": "the defect's own", "place_Å": "-0.21 -0.16 -1.63", "from_the_nearest_atom_with_the_most_spin_Å": 3.3, "neighbours": "6 O at 2.03 to 2.29 Å", "spin_on_each_atom": {"HSE06": 0.004, "DD-PBE0": 0.004, "r²SCAN": 0.005, "PBEsol": 0.007}, "spin_in_its_sphere_in_HSE06": {"s": 0.001, "p": 0.001, "d": 0.002, "f": 0.001}, "isotropic_a_MHz": {"HSE06": -39.1, "DD-PBE0": -45.1, "r²SCAN": -77.1, "PBEsol": -158}, "axial_b_MHz": {"HSE06": -4.89, "DD-PBE0": -5.05, "r²SCAN": -5.43, "PBEsol": -6.63}, "principal_values_in_HSE06_MHz": [-48.9, -34.8, -33.7], "axis_of_b_in_HSE06": "0.30 -0.07 0.95"}, {"nucleus": "¹⁷O", "count": 1, "place_Å": "0.57 -0.73 0.68", "from_the_nearest_atom_with_the_most_spin_Å": 1.34, "neighbours": "1 N at 1.34 Å and 2 Hf at 2.19 to 2.26 Å", "spin_on_each_atom": {"HSE06": 0.148, "DD-PBE0": 0.15, "r²SCAN": 0.149, "PBEsol": 0.158}, "spin_in_its_sphere_in_HSE06": {"s": 0.003, "p": 0.113}, "isotropic_a_MHz": {"HSE06": -18.2, "DD-PBE0": -16.9, "r²SCAN": -26.5, "PBEsol": -7.86}, "core's_part_of_a_in_HSE06_MHz": 21.4, "axial_b_MHz": {"HSE06": -28.5, "DD-PBE0": -28.5, "r²SCAN": -27.9, "PBEsol": -27.9}, "principal_values_in_HSE06_MHz": [-75.2, 11.4, 9.1], "axis_of_b_in_HSE06": "0.78 -0.28 0.55", "quadrupole_coupling_eQVzz/h_MHz": {"HSE06": -11.4, "DD-PBE0": -11.3, "r²SCAN": -11.3, "PBEsol": -10.4}, "η_in_HSE06": 0.22}, {"nucleus": "¹⁷O", "count": 1, "place_Å": "0.85 1.33 1.37", "from_the_nearest_atom_with_the_most_spin_Å": 1.37, "neighbours": "1 N at 1.37 Å and 3 Hf at 2.24 to 2.41 Å", "spin_on_each_atom": {"HSE06": 0.105, "DD-PBE0": 0.106, "r²SCAN": 0.108, "PBEsol": 0.116}, "spin_in_its_sphere_in_HSE06": {"s": 0.002, "p": 0.076}, "isotropic_a_MHz": {"HSE06": -13.6, "DD-PBE0": -12.7, "r²SCAN": -21.1, "PBEsol": -6.1}, "core's_part_of_a_in_HSE06_MHz": 14.6, "axial_b_MHz": {"HSE06": -20.7, "DD-PBE0": -20.8, "r²SCAN": -20.6, "PBEsol": -20.7}, "principal_values_in_HSE06_MHz": [-55.1, 8.31, 5.83], "axis_of_b_in_HSE06": "0.74 -0.33 0.59", "quadrupole_coupling_eQVzz/h_MHz": {"HSE06": -12.0, "DD-PBE0": -11.9, "r²SCAN": -11.9, "PBEsol": -11.1}, "η_in_HSE06": 0.37}, {"nucleus": "¹⁷⁷Hf", "count": 1, "place_Å": "-0.79 2.85 1.03", "from_the_nearest_atom_with_the_most_spin_Å": 2.94, "neighbours": "7 O at 2.02 to 2.26 Å and 1 N at 2.94 Å", "spin_on_each_atom": {"HSE06": 0.006, "DD-PBE0": 0.006, "r²SCAN": 0.007, "PBEsol": 0.009}, "spin_in_its_sphere_in_HSE06": {"s": 0.001, "p": 0.001, "d": 0.004}, "isotropic_a_MHz": {"HSE06": 22.3, "DD-PBE0": 22.9, "r²SCAN": 24.3, "PBEsol": 28.8}, "axial_b_MHz": {"HSE06": 1.46, "DD-PBE0": 1.5, "r²SCAN": 1.47, "PBEsol": 1.8}, "principal_values_in_HSE06_MHz": [25.3, 21.0, 20.8], "axis_of_b_in_HSE06": "0.72 -0.69 -0.04"}, {"nucleus": "¹⁷O", "count": 1, "place_Å": "-1.82 1.30 2.26", "from_the_nearest_atom_with_the_most_spin_Å": 2.41, "neighbours": "4 Hf at 2.08 to 2.25 Å", "spin_on_each_atom": {"HSE06": 0.018, "DD-PBE0": 0.018, "r²SCAN": 0.02, "PBEsol": 0.023}, "spin_in_its_sphere_in_HSE06": {"s": 0.001, "p": 0.015}, "isotropic_a_MHz": {"HSE06": -11.8, "DD-PBE0": -11.8, "r²SCAN": -12.5, "PBEsol": -11.5}, "core's_part_of_a_in_HSE06_MHz": 2.34, "axial_b_MHz": {"HSE06": -3.38, "DD-PBE0": -3.41, "r²SCAN": -3.65, "PBEsol": -3.79}, "principal_values_in_HSE06_MHz": [-18.6, -8.47, -8.45], "axis_of_b_in_HSE06": "0.80 -0.48 -0.36", "quadrupole_coupling_eQVzz/h_MHz": {"HSE06": -1.16, "DD-PBE0": -1.16, "r²SCAN": -1.13, "PBEsol": -1.07}, "η_in_HSE06": 0.55}, {"nucleus": "¹⁷⁷Hf", "count": 1, "place_Å": "2.56 0.15 0.53", "from_the_nearest_atom_with_the_most_spin_Å": 2.6, "neighbours": "7 O at 2.02 to 2.24 Å and 1 N at 2.60 Å", "spin_on_each_atom": {"HSE06": 0.001, "DD-PBE0": 0.001, "r²SCAN": 0.002, "PBEsol": 0.004}, "isotropic_a_MHz": {"HSE06": 9.2, "DD-PBE0": 9.55, "r²SCAN": 9.44, "PBEsol": 12.0}, "axial_b_MHz": {"HSE06": 0.76, "DD-PBE0": 0.77, "r²SCAN": 0.72, "PBEsol": 0.93}, "principal_values_in_HSE06_MHz": [10.7, 8.92, 7.97], "axis_of_b_in_HSE06": "0.98 0.18 0.12"}, {"nucleus": "¹⁷⁷Hf", "count": 1, "place_Å": "-1.03 -0.23 3.62", "from_the_nearest_atom_with_the_most_spin_Å": 2.38, "neighbours": "7 O at 2.06 to 2.27 Å and 1 N at 2.38 Å", "spin_on_each_atom": {"HSE06": -0.007, "DD-PBE0": -0.007, "r²SCAN": -0.008, "PBEsol": -0.006}, "spin_in_its_sphere_in_HSE06": {"p": -0.001, "d": -0.007}, "isotropic_a_MHz": {"HSE06": -8.77, "DD-PBE0": -8.51, "r²SCAN": -9.54, "PBEsol": -6.95}, "axial_b_MHz": {"HSE06": -0.68, "DD-PBE0": -0.66, "r²SCAN": -0.76, "PBEsol": -0.51}, "principal_values_in_HSE06_MHz": [-10.1, -8.22, -7.97], "axis_of_b_in_HSE06": "-0.54 -0.13 0.83"}], "agreement_between_methods": {"about": "Each is against HSE06. The overlap is 1 − Σ|s − s′|/Σ(|s| + |s′|) over all atoms, and is 1 where their spins are the same. The counts and the mean are over the shells above that have a principal value of 5 MHz or more in HSE06, and the mean is of the changes' sizes, in the principal value whose axis lies nearest to that of HSE06's largest. DD-PBE0 has nearly HSE06's share of exact exchange in this host, so their agreement is little test.", "DD-PBE0": {"overlap_of_the_atoms'_spins": 0.99, "shells_with_the_same_sign_of_a": "8 of 8", "same_strongest_shell": true, "mean_change_in_the_largest_principal_value_percent": 3}, "r²SCAN": {"overlap_of_the_atoms'_spins": 0.98, "shells_with_the_same_sign_of_a": "8 of 8", "same_strongest_shell": true, "mean_change_in_the_largest_principal_value_percent": 18}, "PBEsol": {"overlap_of_the_atoms'_spins": 0.93, "shells_with_the_same_sign_of_a": "8 of 8", "same_strongest_shell": false, "mean_change_in_the_largest_principal_value_percent": 48}}, "host_crystal": {"space_group": "P2_1/c", "primitive_cell_Å": ["5.1136 0.0000 -0.0068", "0.0000 5.1816 0.0000", "-0.8647 0.0000 5.2237"], "supercell_matrix": [[-1, 2, -1], [1, 2, 1], [2, -1, -1]], "nearest_image_Å": 12.4}, "run_times": ["a rough start in PBEsol or PBEsol+U, an HSE06 relaxation, and the couplings in HSE06 and then in the three other methods, in VASP (145 atoms): 11,315 s on 16 vCPUs (Intel Xeon)."]}